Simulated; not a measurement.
{"formula": "Bi2Se3", "space_group": "C2/m", "property": "point defect", "of": {"defect": "F on Se's site", "site": ["Se", "4i", 0.4323, 0, 0.1439]}, "method": {"name": "r²SCAN+rVV10 supercell at one k-point, searched from several starting structures in PBEsol, corrected for its size, and set against HSE06's band edges", "program": "VASP 6.6.1, with our DFT code for the band edges and the permittivity, and pydefect 0.10.1 for the correction", "known_error": "Twenty donors' levels were 0.15 eV from measured ones on average, but the seven deeper than 0.1 eV were 0.4 off and the worst 1.4; formation energies were 0.5 eV off for Schottky and Frenkel pairs, nearly all in halides, and a like calculation of neutral oxygen vacancies was 0.8 eV off."}, "notes": ["Only the nearest neighbours are listed, so longer bonds may be left out.", "The remaining notes are on the crystal's structure and ground state.", "The ground state's two gaps alone don't show whether spin–orbit coupling has inverted the bands.", "Without spin–orbit coupling, the gap in r²SCAN+rVV10 of a compound of Pb, Bi or Po can be far wider than the real one, as it is in PbTe and Bi₂Te₃.", "With spin–orbit coupling a gap in r²SCAN+rVV10 is usually too narrow, unless the bands are inverted, so it needn't be nearer the real one than the gap without."], "caution": "Some of these results are doubtful; see the notes after them.", "structure": {"cell": {"a": 14.923, "b": 4.044, "c": 9.557, "beta": 93.8}, "sites": [["Bi", "4i", 0.0217, 0, 0.2916], ["Bi", "4i", 0.2331, 0, 0.6989], ["Se", "4i", 0.1705, 0, 0.1391], ["Se", "4i", 0.3597, 0, 0.5049], ["Se", "4i", 0.4323, 0, 0.1439]], "relaxed_in": "r²SCAN+rVV10", "starting_structure": "a calculated one from the Materials Cloud three-dimensional crystals database, as copied in the data set Massive Atomic Diversity"}, "values": {"host_band_gap_eV": 0.84, "stable_charges": [1, 0], "transition_levels": [{"charges": "+1/0", "above_valence_band_eV": 0.84, "below_conduction_band_eV": 0.0, "kind": "shallow donor"}], "formation_energy_with_fermi_level_at_valence_band_top_eV": {"+1": -0.01, "0": 0.83}, "formation_energy_with_fermi_level_in_mid_gap_eV": 0.41, "growth_for_these_energies": {"favours_the_defect": "most", "chemical_potentials_from_elements_at_0_K_eV": {"F": -3.42, "Se": -0.34}, "in_equilibrium_with": ["solid Bi₈Se₉ from the Materials Project", "solid BiF₃ from the Materials Project"]}}, "ground_state": {"method": "r²SCAN+rVV10", "program": "our DFT code", "energy_above_hull_meV_per_atom": 62, "magnetic_order": "none"}, "notes_on_the_results": {"notes": ["Charges from +1 to −1 were calculated, in a supercell of 50 atoms whose images lie 9.6 Å apart. There, at one mean-value k-point, away from Γ, VASP relaxed ten defect structures with PBEsol, and then, with r²SCAN+rVV10, the best at each charge that the defect held. A relaxation stops, often at its first step in the second functional, once it is predicted to gain under 4 meV more in the first or 8 meV in the second, and that gain is counted. One that runs out of steps may have up to 50 meV left. The size correction (after Kumagai and Oba) uses a static permittivity of 14 to 81 by axis. Of three sites it is on the one that is lowest at a charge of +1, by 0.19 and 0.36 eV in PBEsol. Its other charges were started only there, and on another site its levels may differ.", "Aligned by the mean electrostatic potential, HSE06's valence-band top lies 0.17 eV below r²SCAN+rVV10's, and its conduction-band bottom 0.09 eV above r²SCAN+rVV10's, whose gap is 0.59 eV with the supercell's settings. These values leave out spin–orbit coupling, which narrows the ground state's gap by 0.23 eV. Unless it is said below, a deep level stays put while those edges move, so its depth changes by that edge's shift.", "The level (+1/0) is shallow: no deeper state of its electron was found by a search that began in PBEsol, and a hydrogen-like model with a calculated band mass of 0.2 free-electron masses binds it by under 0.01 eV.", "At a charge of +1, it has 2 Bi at 2.33 to 2.37 Å, where Se had 2 Bi at 2.76 Å, and lies 0.9 Å off the site.", "With the Fermi level at the valence-band top, the formation energy is 2.19 eV at a charge of −1. By these runs that charge is never stable, and in a larger cell the defect may not keep it.", "F₂ is taken as no richer than at 1000 K and 1 bar, and all else is at 0 K. With the Fermi level less than 0.01 eV above the valence-band top its energy is below zero, so it would form until it had pushed the Fermi level back.", "The remaining notes are on the crystal's structure and ground state.", "The crystal lies 62 meV per atom above another structure of this formula, a measured one (COD 9011965) in space group R-3m."]}, "run_times": {"this_property": ["Our DFT code, r²SCAN single point, 2 runs (10 atoms): 9 s (40 k-points) and 14 s (144 k-points) on 4 vCPUs (AMD EPYC).", "Our DFT code, r²SCAN single point with band energies (10 atoms, 96 k-points, bands at 140 k-points): 14 s on 16 vCPUs (AMD EPYC).", "Our DFT code, r²SCAN single point with band energies, 5 runs (10 atoms): from 15 s (81 k-points, bands at 4 k-points) to 21 s (96 k-points, bands at 39 k-points) on 4 vCPUs (AMD EPYC), summing to 87 s.", "Our DFT code, HSE06 single point with band energies (10 atoms, 60 k-points, bands at 6 k-points): 3.0 min on 16 vCPUs (AMD EPYC).", "Our DFT code, r²SCAN DFPT Γ-point phonons, permittivity and Born charges with their ground state (10 atoms, 144 k-points, further k-points of its own for the field's response): 2.1 min on 16 vCPUs (AMD EPYC).", "pydefect, finite-size charge corrections, 9 runs: 2 to 3 s each on 4 vCPUs, summing to 22 s.", "Its runs, timed or not, include those on the perfect crystal, and any on an element, but not those behind its hull of competing phases."]}}